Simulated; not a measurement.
{"material": "amorphous SiO₂/largely crystalline HfO₂ with an oxide layer of 50% Dy and 50% Mg", "family": "dipole layers between amorphous silica and largely crystalline hafnia", "design": {"dopant": "Mg", "codopant": "Dy", "share": 50}, "added_cations_1e14_per_cm2": {"Dy": 3.63, "Mg": 3.63}, "method": "Learned potentials made this structure. NEP89 quenched the two films, and PET-MAD relaxed them, and then, with every mass set to 25 u, melted the middle of the stack at 5000 K, held it at 3200 K for 4.5 ps, cooled it to 1400 K in 9 ps and then to 100 K, and relaxed it. r²SCAN in our DFT code at 500 eV (PAW, Γ point, dipole correction) then relaxed it for up to 12 steps, towards 0.12 eV/Å. Atoms tagged 0 stayed where the potentials put them, and those tagged 2 moved as one body. The undoped stacks' and crystalline oxides' values were calculated beforehand in our DFT code, with the same PAW files. A threshold shift is the vacuum step of a blank, which is the same stack with a layer of HfO₂, less this stack's. The learned potential is poor for open 4f shells, so it melted Y in place of Dy, and only the DFT relaxation tells the two apart. There Dy is trivalent, with its 4f electrons held in the core, so their levels are left out of the gap.", "check_against_measurements": "This method missed its check: for six elements, differences between mean shifts were 0.32 V off, where 0.25 was allowed and predicting no change gives 0.44. That supports a large change's direction, and not its size. The other quantities are unchecked. Measured with Dy alone, in other stacks: about −0.25 V from a 1 nm cap, of which an unknown share reached the interface (Van Elshocht et al., Journal of Vacuum Science and Technology B 27, 209, 2009).", "limits": "There is no silicon channel, gate metal or fixed charge, and the layer was put at the interface by hand. The potentials have no explicit long-range electrostatics. PET-MAD's energies favour large dipoles more than r²SCAN's do, so it probably exaggerates differences between layers. The slab's free faces can set its gap. The melt's height is fixed by an assumed volume for each oxide, which the added thickness mostly repeats.", "note": "This is one small glass. Its step scatters from glass to glass by 0.6 to 1.2 V, depending on the layer, so only the mean of many is a prediction. A state's shares are as our DFT code divides it among the atoms, and another division would give other shares.", "caution": "Some of these results are doubtful; see the notes after them.", "zero_of_the_shifts": "The blank only adds HfO₂ to HfO₂, which should shift nothing, yet its vacuum step lies 0.26 ± 0.05 V from that of the stack with no layer, for an unknown cause. So the zero of these shifts is unsure by about that much, and those from the blank were mostly more negative than the measured ones.", "threshold_shift_of_all_cells_V": {"mean": -0.388, "standard_error": 0.078, "cells": 128, "mean_from_the_stack_with_no_layer": -0.124}, "r2SCAN": {"vacuum_step_hafnia_less_silica_eV": -0.111, "slab_gap_eV": 3.775, "highest_filled_state_shares": {"O": 0.96, "Si": 0.0, "Hf": 0.04, "Mg": 0.0, "Dy": 0.0}, "lowest_empty_state_shares": {"O": 0.45, "Si": 0.0, "Hf": 0.53, "Mg": 0.0, "Dy": 0.01}, "threshold_shift_V": -1.255, "largest_force_left_eV_per_angstrom": 0.069, "dopants": {"Dy": {"effective_coordination_number": 5.12, "oxygen_bond_angstrom": 2.253, "share_of_its_oxygens_on_Si": 0.17, "share_of_its_oxygens_on_Hf": 0.78}, "Mg": {"effective_coordination_number": 4.56, "oxygen_bond_angstrom": 2.023, "share_of_its_oxygens_on_Si": 0.56, "share_of_its_oxygens_on_Hf": 0.44}}, "Si_O_Si_bridges": 44, "oxygens_on_one_Si": 8, "O_O_bonds": 0}, "structure_from_the_learned_potentials": {"cell_angstrom": [10.5, 10.5, 29.0], "elements": "O O O O O Si Si O Si Si Si Si O O O O O O Si O O O Si O Si Si O Si Si O O O O O O Si O O O O Si O O O O Si Si Si O O O Si Si Si O O O O O O O Si O O O Si O O Si Si O O Hf O O O Hf Hf O O O O Hf O O Hf O O Hf O Hf O O O Hf O O O O O Hf Hf O O O O O O O Hf O O O O O O O Hf Hf Hf Hf O O O O O Hf O O Hf Hf O O Hf Hf O O Hf Hf O Hf Hf O O O Mg Mg O O Dy Dy Mg O O O Dy Mg O O O O Dy", "tags": "000111011101001011000011101100111010001100010100101011000010011110001111122112112121112111222211122221122222211211121122211122222212112112111221111111111111111111", "positions_angstrom": [[0.65, 7.372, 8.806], [7.923, 1.244, 9.035], [8.606, 9.774, 6.022], [9.93, 0.978, 13.051], [1.611, 2.273, 14.084], [8.084, 6.352, 10.12], [7.054, 9.508, 6.464], [6.851, 5.888, 11.099], [8.019, 2.821, 9.401], [6.004, 4.485, 11.16], [3.577, 5.791, 7.397], [3.736, 8.498, 11.505], [9.646, 9.429, 8.329], [1.666, 3.479, 5.47], [8.93, 7.732, 10.33], [0.365, 2.667, 7.568], [8.647, 4.39, 12.932], [5.052, 9.236, 12.082], [6.63, 6.561, 7.2], [2.725, 1.775, 7.091], [2.504, 6.864, 6.797], [7.392, 6.573, 8.644], [0.737, 1.912, 12.792], [1.542, 1.163, 11.587], [6.14, 2.396, 13.468], [6.426, 0.661, 8.772], [5.607, 0.429, 10.132], [9.512, 4.052, 11.577], [10.016, 9.482, 6.761], [9.395, 3.806, 5.697], [9.123, 2.814, 10.591], [9.273, 5.279, 10.515], [2.861, 9.585, 10.689], [0.58, 0.2, 6.578], [7.623, 9.777, 11.491], [1.262, 1.297, 7.581], [8.175, 3.65, 8.01], [7.003, 2.709, 5.77], [6.676, 3.427, 10.134], [4.475, 4.737, 10.765], [0.353, 3.848, 6.421], [1.536, 0.612, 9.01], [5.041, 6.431, 7.488], [2.086, 5.826, 11.266], [3.737, 4.37, 6.651], [8.53, 3.876, 14.505], [5.783, 1.675, 6.08], [3.136, 2.977, 6.086], [8.915, 9.069, 14.232], [4.432, 2.27, 5.353], [4.947, 2.342, 14.527], [7.929, 3.869, 6.423], [3.38, 5.841, 10.312], [1.57, 10.5, 10.494], [6.676, 9.743, 8.037], [6.801, 7.912, 6.295], [5.627, 1.62, 7.714], [6.175, 0.134, 5.638], [2.361, 1.03, 16.976], [0.434, 5.36, 7.038], [0.163, 8.031, 6.344], [10.126, 8.446, 9.51], [0.261, 9.446, 10.691], [5.894, 3.818, 12.672], [4.085, 7.306, 10.446], [0.928, 6.899, 7.251], [2.892, 5.455, 8.828], [7.207, 5.324, 6.313], [6.168, 10.322, 11.553], [2.093, 6.389, 12.809], [0.409, 3.501, 12.242], [2.836, 5.278, 13.725], [10.218, 0.567, 18.476], [1.528, 0.14, 21.634], [10.272, 8.246, 23.644], [6.373, 4.274, 18.791], [6.658, 5.534, 17.118], [3.275, 1.557, 22.118], [3.266, 7.352, 20.035], [10.158, 7.274, 20.01], [6.777, 0.187, 23.589], [4.1, 10.013, 15.9], [10.273, 6.806, 22.121], [5.7, 9.513, 18.504], [5.101, 6.831, 17.832], [8.253, 3.647, 19.638], [5.024, 7.92, 21.831], [7.031, 0.203, 16.41], [1.461, 7.632, 19.137], [3.119, 3.4, 16.051], [5.025, 9.393, 23.219], [8.536, 5.392, 21.635], [3.274, 0.188, 23.591], [8.521, 7.918, 21.833], [2.191, 9.525, 16.601], [2.635, 7.738, 17.403], [6.72, 1.967, 20.046], [6.771, 8.246, 23.647], [5.024, 2.672, 21.827], [6.776, 5.436, 23.59], [5.025, 4.143, 23.218], [1.564, 3.422, 19.661], [0.937, 5.45, 15.954], [10.277, 5.437, 23.594], [3.275, 5.438, 23.592], [3.275, 8.248, 23.645], [8.536, 0.14, 21.635], [1.527, 5.39, 21.635], [10.277, 0.186, 23.592], [10.429, 5.062, 17.624], [0.232, 1.693, 19.978], [8.525, 2.669, 21.832], [5.232, 1.833, 17.915], [10.134, 4.169, 19.773], [7.542, 2.523, 14.326], [1.524, 7.918, 21.834], [8.493, 5.343, 18.29], [4.083, 1.644, 16.287], [3.273, 6.808, 22.12], [6.772, 6.807, 22.121], [1.525, 9.393, 23.22], [3.486, 4.252, 18.92], [8.544, 2.065, 18.327], [1.17, 8.935, 15.131], [5.029, 0.144, 21.634], [10.276, 2.996, 23.642], [8.525, 9.392, 23.22], [6.773, 2.997, 23.644], [1.527, 2.669, 21.831], [1.527, 4.142, 23.22], [8.628, 7.67, 18.748], [3.277, 2.996, 23.644], [6.915, 7.173, 19.934], [4.862, 3.022, 19.582], [6.774, 1.559, 22.119], [0.866, 3.215, 17.778], [10.17, 7.273, 17.454], [8.528, 4.142, 23.219], [5.124, 7.88, 19.489], [8.594, 9.783, 18.701], [6.983, 0.689, 18.381], [10.276, 1.556, 22.118], [5.026, 5.393, 21.633], [3.167, 2.027, 20.049], [7.948, 4.979, 15.52], [9.288, 9.669, 12.331], [1.113, 2.295, 16.056], [7.476, 7.443, 16.986], [1.478, 5.634, 18.702], [10.199, 7.476, 15.124], [3.17, 5.47, 17.083], [1.045, 4.389, 14.227], [0.576, 6.412, 13.36], [5.143, 5.188, 15.884], [6.143, 1.098, 12.581], [8.852, 0.58, 15.005], [4.188, 4.183, 14.506], [10.328, 0.744, 16.51], [9.915, 3.302, 15.072], [2.888, 7.828, 12.729], [1.079, 9.546, 18.48], [5.874, 8.853, 16.378]]}, "structure_after_r2SCAN": {"cell_angstrom": [10.5, 10.5, 29.0], "elements": "O O O O O Si Si O Si Si Si Si O O O O O O Si O O O Si O Si Si O Si Si O O O O O O Si O O O O Si O O O O Si Si Si O O O Si Si Si O O O O O O O Si O O O Si O O Si Si O O Hf O O O Hf Hf O O O O Hf O O Hf O O Hf O Hf O O O Hf O O O O O Hf Hf O O O O O O O Hf O O O O O O O Hf Hf Hf Hf O O O O O Hf O O Hf Hf O O Hf Hf O O Hf Hf O Hf Hf O O O Mg Mg O O Dy Dy Mg O O O Dy Mg O O O O Dy", "tags": "000111011101001011000011101100111010001100010100101011000010011110001111122112112121112111222211122221122222211211121122211122222212112112111221111111111111111111", "positions_angstrom": [[0.65, 7.372, 8.806], [7.923, 1.244, 9.035], [8.606, 9.774, 6.022], [9.859, 1.11, 12.947], [1.582, 2.321, 14.02], [8.102, 6.38, 10.104], [7.054, 9.508, 6.464], [6.881, 5.924, 11.092], [8.018, 2.823, 9.392], [6.022, 4.532, 11.115], [3.577, 5.791, 7.397], [3.782, 8.566, 11.46], [9.646, 9.429, 8.329], [1.666, 3.479, 5.47], [8.945, 7.752, 10.327], [0.365, 2.667, 7.568], [8.632, 4.452, 12.811], [5.103, 9.284, 12.05], [6.63, 6.561, 7.2], [2.725, 1.775, 7.091], [2.504, 6.864, 6.797], [7.392, 6.573, 8.644], [0.707, 1.985, 12.732], [1.531, 1.201, 11.561], [6.134, 2.461, 13.434], [6.426, 0.661, 8.772], [5.593, 0.513, 10.135], [9.536, 4.097, 11.5], [10.016, 9.482, 6.761], [9.395, 3.806, 5.697], [9.15, 2.839, 10.541], [9.297, 5.301, 10.418], [2.918, 9.662, 10.651], [0.58, 0.2, 6.578], [7.648, 9.828, 11.321], [1.262, 1.297, 7.581], [8.175, 3.65, 8.01], [7.003, 2.709, 5.77], [6.683, 3.457, 10.103], [4.497, 4.813, 10.73], [0.353, 3.848, 6.421], [1.536, 0.612, 9.01], [5.041, 6.431, 7.488], [2.085, 5.94, 11.2], [3.737, 4.37, 6.651], [8.505, 4.031, 14.408], [5.783, 1.675, 6.08], [3.136, 2.977, 6.086], [8.781, 9.187, 14.066], [4.432, 2.27, 5.353], [4.869, 2.42, 14.392], [7.929, 3.869, 6.423], [3.398, 5.91, 10.287], [1.59, 10.523, 10.495], [6.676, 9.743, 8.037], [6.801, 7.912, 6.295], [5.627, 1.62, 7.714], [6.175, 0.134, 5.638], [2.2, 1.223, 16.892], [0.434, 5.36, 7.038], [0.163, 8.031, 6.344], [10.144, 8.456, 9.514], [0.301, 9.45, 10.681], [5.894, 3.856, 12.602], [4.113, 7.375, 10.389], [0.928, 6.899, 7.251], [2.892, 5.455, 8.828], [7.207, 5.324, 6.313], [6.209, 10.379, 11.523], [2.056, 6.523, 12.732], [0.438, 3.578, 12.162], [2.796, 5.414, 13.643], [10.061, 0.754, 18.301], [1.386, 0.344, 21.386], [10.13, 8.449, 23.396], [6.25, 4.477, 18.559], [6.556, 5.764, 16.92], [3.134, 1.761, 21.87], [3.133, 7.56, 19.795], [10.02, 7.467, 19.78], [6.635, 0.391, 23.341], [3.893, 10.218, 15.704], [10.132, 7.009, 21.873], [5.54, 9.736, 18.288], [4.974, 7.091, 17.569], [8.129, 3.836, 19.408], [4.882, 8.124, 21.583], [6.87, 0.351, 16.18], [1.324, 7.837, 18.923], [3.0, 3.598, 15.852], [4.883, 9.597, 22.971], [8.394, 5.595, 21.387], [3.133, 0.392, 23.342], [8.38, 8.121, 21.585], [1.981, 9.744, 16.402], [2.481, 7.966, 17.181], [6.591, 2.169, 19.804], [6.629, 8.45, 23.399], [4.882, 2.875, 21.579], [6.634, 5.64, 23.342], [4.883, 4.347, 22.97], [1.453, 3.686, 19.457], [0.874, 5.676, 15.789], [10.136, 5.64, 23.346], [3.133, 5.642, 23.344], [3.134, 8.451, 23.397], [8.394, 0.344, 21.387], [1.385, 5.594, 21.387], [10.135, 0.389, 23.344], [10.302, 5.275, 17.432], [0.047, 1.924, 19.764], [8.383, 2.872, 21.584], [5.09, 2.036, 17.698], [9.998, 4.398, 19.522], [7.504, 2.681, 14.319], [1.382, 8.122, 21.586], [8.362, 5.574, 18.103], [3.887, 1.813, 16.128], [3.131, 7.012, 21.872], [6.63, 7.011, 21.873], [1.383, 9.597, 22.972], [3.377, 4.486, 18.692], [8.4, 2.268, 18.056], [0.998, 9.13, 14.903], [4.888, 0.348, 21.386], [10.135, 3.2, 23.394], [8.383, 9.596, 22.972], [6.631, 3.201, 23.395], [1.386, 2.872, 21.582], [1.385, 4.346, 22.971], [8.486, 7.876, 18.536], [3.135, 3.2, 23.396], [6.765, 7.39, 19.688], [4.736, 3.238, 19.358], [6.632, 1.762, 21.871], [0.763, 3.442, 17.586], [10.05, 7.467, 17.25], [8.386, 4.346, 22.971], [4.978, 8.105, 19.261], [8.436, 9.985, 18.488], [6.835, 0.894, 18.132], [10.134, 1.759, 21.87], [4.884, 5.597, 21.385], [3.03, 2.261, 19.808], [7.932, 5.19, 15.356], [9.278, 9.777, 12.24], [0.955, 2.438, 15.936], [7.362, 7.673, 16.768], [1.366, 5.838, 18.496], [10.077, 7.615, 14.952], [3.046, 5.687, 16.857], [1.058, 4.51, 14.167], [0.527, 6.566, 13.212], [5.084, 5.36, 15.681], [6.283, 1.106, 12.621], [8.713, 0.662, 14.868], [4.168, 4.3, 14.357], [10.219, 0.862, 16.327], [9.905, 3.497, 14.964], [2.915, 7.925, 12.676], [0.91, 9.742, 18.303], [5.668, 9.02, 16.178]]}, "notes_on_the_results": {"known_limit": "Where our DFT code holds a lanthanide's 4f shell in the core, it uses pslibrary's PAW files with an added f projector. That projector was set by agreement with VASP, so a repeat in VASP isn't wholly independent. "}, "run_times": ["melt and quench of 2 cells with the learned potential PET-MAD, 64 runs (162 atoms): 2,444 to 7,464 s each on 4 vCPUs (AMD EPYC, Intel Xeon).", "r²SCAN relaxation in our DFT code, 128 runs (162 atoms): 111 to 1,557 s each on 16 vCPUs (AMD EPYC, Intel Xeon).", "HSE06 single point in our DFT code, 4 runs (162 atoms): 434 to 1,188 s each on 16 vCPUs (AMD EPYC, Intel Xeon)."]}